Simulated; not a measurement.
{"formula": "Ca3AsN", "space_group": "Pm-3m", "property": "band gap", "method": {"name": "HSE06, without phonons or spin–orbit coupling, but for the values that name the coupling", "program": "dft", "known_error": "In our tests on 150 semiconductors to which it gave 1 to 4 eV, HSE06 missed the measured gap by 0.3 eV on average, and was up to about 1 eV too narrow in ionic ones."}, "notes": ["The remaining notes are on the crystal's structure and ground state.", "A real form can lie above another if it is made at high pressure or temperature. DFT can also misrank two forms, as r²SCAN puts rutile above anatase, and hcp Co above bcc."], "values": {"band_gap_eV": 1.5, "gap_type": "direct", "valence_top_at": "Γ", "conduction_bottom_at": "Γ", "least_direct_gap_eV": 1.5, "band_gap_with_spin_orbit_eV": 1.46}, "structure": {"cell": {"a": 4.738}, "sites": [["Ca", "3c", 0, 0.5, 0.5], ["As", "1a", 0, 0, 0], ["N", "1b", 0.5, 0.5, 0.5]], "relaxed_in": "r²SCAN", "starting_structure": "a calculated one from the Materials Project"}, "ground_state": {"method": "r²SCAN", "program": "dft", "energy_above_hull_meV_per_atom": 6, "band_gap_eV": 1.08, "magnetic_order": "none"}, "notes_on_the_results": {"notes": ["The gap with spin–orbit coupling is HSE06's, less the 0.04 eV that the coupling takes from the gap in r²SCAN on this structure.", "The remaining notes are on the crystal's structure and ground state.", "The crystal lies 6 meV per atom above another structure of this formula, a measured one (COD 1005009) in space group Pnma."]}, "run_times": {"this_property": ["HSE06 single point (5 atoms, 128 k-points): 7 s on 16 vCPUs (AMD EPYC).", "r²SCAN+SOC single point with band energies (5 atoms, 5×5×5 k-mesh, with a search for the band edges over many further k-points): 3 s on 16 vCPUs (Intel Xeon).", "Together these used 2.7 vCPU-minutes.", "Of these, the runs added for a study of the band edges with spin–orbit coupling (methods run: r²SCAN+SOC) used 48 vCPU-seconds.", "A calculation may also rest on runs that weren't added for it."]}}